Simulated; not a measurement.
{"formula": "SrPb2I6", "space_group": "C2/m", "property": "relaxed structure and formation energy", "method": {"name": "r²SCAN+rVV10", "program": "dft", "known_error": "On layered crystals in our tests, it missed measured formation enthalpies by 0.08 eV per atom and volumes by 1.9% on average. Its competing phases and elements may have used any of our builds. Put on one zero, their energies agreed within 0.13 meV per atom in nine of ten, but about one magnetic run in fifty ended in another state."}, "notes": ["A learned potential took the relaxation's first steps, and DFT finished it. No distortion of lower symmetry was looked for, except any that an order of spins or orbitals brings, so the crystal may be unstable against one.", "The values with spin–orbit coupling rest on a further run, with no atom moved. All the others leave it out. In our tests on four compounds of Pb, formation energies lay 0.12 eV per atom below measured enthalpies on average without the coupling, and 0.03 below with it.", "The hull is built from a list of measured and predicted phases of these elements, in the same method. Most of those were relaxed by a learned potential and then loosely by DFT, which in a few left the potential's cell as it was.", "Without spin–orbit coupling, which lowers free atoms of Tl, Pb, Bi and Po, the cohesive energy is too high.", "A label such as I1 counts that element's sites, in the structure's order.", "The formation energy is relative to fcc Sr (ferromagnetic in r²SCAN+rVV10, unlike the real metal; the moments lower that metal by about 8 meV per Sr atom), fcc Pb and solid I₂.", "Our list of phases has no other structure of this formula, so none was compared.", "Without spin–orbit coupling, the gap in r²SCAN+rVV10 of a halide of Tl or Pb is typically about 10% too narrow.", "With spin–orbit coupling a gap in r²SCAN+rVV10 is usually too narrow, so it needn't be nearer the real one than the gap without."], "structure": {"cell": {"a": 19.399, "b": 4.63, "c": 8.84, "beta": 99.12}, "sites": [["Sr", "2a", 0, 0, 0], ["Pb", "4i", 0.3324, 0, 0.6629], ["I", "4i", 0.171, 0, 0.0819], ["I", "4i", 0.1636, 0, 0.5928], ["I", "4i", 0.501, 0, 0.7398]], "relaxed_in": "r²SCAN+rVV10", "before_relaxation": {"source": "a calculated one from the Alexandria database", "space_group": "C2/m", "cell": {"a": 20.406, "b": 4.717, "c": 9.3, "beta": 102.07}, "sites": [["Sr", "2a", 0, 0, 0], ["Pb", "4i", 0.3323, 0, 0.6641], ["I", "4i", 0.166, 0, 0.0902], ["I", "4i", 0.1682, 0, 0.5813], ["I", "4i", 0.4961, 0, 0.7501]]}}, "values": {"formation_energy_eV_per_atom": -1.13, "energy_above_hull_meV_per_atom": 6, "cohesive_energy_eV_per_atom": 3.0, "band_gap_eV": 3.03, "gap_is_direct": false, "least_direct_gap_eV": 3.09, "density_g_per_cm3": 5.35, "volume_Å3_per_atom": 43.55, "magnetic_order": "none", "formation_energy_with_spin_orbit_eV_per_atom": -1.065, "band_gap_with_spin_orbit_eV": 2.28, "least_direct_gap_with_spin_orbit_eV": 2.32, "dimensions_of_bonding": 2, "is_polar": false, "nearest_neighbours_Å": {"Pb–I": 3.23, "Sr–I": 3.27}, "neighbours": {"Sr": "6 I (4 at 3.27 and 2 at 3.28 Å) [SrI₆ octahedron]", "Pb": "6 I (2 at 3.23, 2 at 3.24 and 2 at 3.25 Å) [PbI₆ octahedron]", "I1": "2 Pb at 3.24 Å and 1 Sr at 3.28 Å", "I2": "3 Pb (1 at 3.23 and 2 at 3.25 Å)", "I3": "1 Pb at 3.23 Å and 2 Sr at 3.27 Å"}, "lowest_mixture_of_other_formulas": [{"formula": "PbI2", "space_group": "P6_3mc", "share_of_atoms": 0.667, "formation_energy_eV_per_atom": -0.732, "structure_is_from": "the Materials Project"}, {"formula": "SrI2", "space_group": "Pnma", "share_of_atoms": 0.333, "formation_energy_eV_per_atom": -1.944, "structure_is_from": "the Materials Project"}], "energy_above_that_mixture_meV_per_atom": 6}, "notes_on_the_results": {"notes": ["Through its 6 I, Sr shares edges with 2 Sr and 4 Pb. Through its 6 I, Pb shares edges with 2 Sr and 4 Pb.", "The strongest bonds, judged by their lengths, form layers, and the shortest contact between those is I–I at 4.23 Å.", "The relaxed crystal is itself among the listed phases, one from Alexandria.", "No moments survive from a start with parallel spins.", "The band gap is indirect, from a point near k = (1, 0.24, −0.5) to a point near k = (0.61, 0, −0.35). The least direct gap lies at the zone-boundary point k = (1, 0, −0.5). Here k is in the reciprocal axes of the conventional cell."]}, "run_times": {"relaxation_and_ground_state": ["The learned potential PET-MAD, first guess at the structure, which DFT may not use (9 atoms): 10 s on 4 vCPUs (AMD EPYC).", "r²SCAN+rVV10 single point, 2 runs (9 atoms, 25 k-points): 10 s and 25 s (spin-polarised) on 4 vCPUs (Intel Xeon).", "r²SCAN+rVV10 relaxation, 2 runs (9 atoms): 16 s (25 k-points, 7 steps) and 16 s (120 k-points, 2 steps) on 16 vCPUs (Intel Xeon).", "r²SCAN+rVV10 single point with band energies, 2 runs (9 atoms, 25 k-points): 13 s (bands at 47 k-points) and 14 s (bands at 80 k-points) on 16 vCPUs (Intel Xeon).", "r²SCAN+rVV10 single point with band energies (9 atoms, 25 k-points, bands at 10 k-points): 15 s on 4 vCPUs (Intel Xeon).", "r²SCAN+rVV10+SOC single point with band energies, 2 runs (9 atoms, 25 k-points): 28 s (with a search for the band edges over many further k-points) and 30 s (bands at 11 k-points) on 16 vCPUs (Intel Xeon).", "Together these used 35 vCPU-minutes."]}}